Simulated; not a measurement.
{"step": "RuH(PF3)* → Ru(PF3)* + H*", "face": "RuAl(100)", "about": "Part of a network of reactions for the thermal atomic layer deposition of RuAl on itself. The slab was cut from the crystal at rev-vdW-DF2's lattice (a = 2.993 Å), and is 8.8 Å thick, with its lowest 57% of atoms held and Al outermost. In rev-vdW-DF2 it had the lowest surface energy of 8 endings of 5 low-index faces that aren't polar, each in its smallest cell, at chemical potentials midway between those of the film's equilibria with its two neighbouring solids. In rev-vdW-DF2's tests of this slab with Cl, CO and an adatom, a finer k-mesh than the energies' moved an energy of adsorption by up to 0.02 eV (0.9%), a wider cell (where the site was the same) by 0.02 eV (0.9%), and more held layers by 0.02 eV (1.2%), where the percentages are of those energies' mean size.", "method": "Plane-wave PAW DFT in our DFT code. rev-vdW-DF2 made the structures and vibrations, from starts that learned potentials proposed, and r²SCAN+rVV10, optB88-vdW and RPBE are single points on those structures. optB88-vdW is close kin to rev-vdW-DF2, so their agreement shows little, and RPBE has no dispersion, so it binds large fragments too weakly. A star marks what is adsorbed. Each fragment is alone in its cell on a clean face, where a film that grows is crowded and rough. Energies are electronic, with no zero-point energy unless they say so. The slab is Al48Ru36, with its lowest 48 atoms held, in a cell of 1.07 nm² by 27.5 Å, with a dipole correction. Its k-mesh is 2×2 shifted for structures and 3×3 for energies, which are extrapolated from a Gaussian smearing of 0.2 eV. Each energy had a search for lower electronic states. rev-vdW-DF2's also tested for a magnet, and the other methods have spin only where it found one. Wavenumbers are with the slab held still, so by the reduced mass the stretch of a bond to one of its atoms is too low, by up to about half where that atom is much the lighter. Reactants and products are each at their lowest found, and apart, from runs that aren't among those timed here. Atoms count as bonded within 1.22 times the sum of their covalent radii plus 0.1 Å, and hollows of different stacking aren't told apart.", "search": "The learned potential PET-MAD began 18 scans and 40 guesses with the bonds half made, and refined the lowest, which it also tried at 24 other places. Another learned potential climbed from 32 copies of the lowest tops. DFT tried 3 of the lowest paths, and a lower one may exist. Moves between sites and conformers are taken to be faster than the step. One calculator jumped between all these structures, which is the likely cause of any warning on its trajectory's energy.", "known_errors": ["Against 15 barriers of small molecules on Ru, Rh, Ir and NiAl, derived from measurements (three are those of functionals that match molecular beams, one of them RPBE), the mean absolute error was 0.41 eV (46% of the mean size) in rev-vdW-DF2, 0.50 (55%) in r²SCAN+rVV10, 0.35 (39%) in optB88-vdW and 0.16 (18%) in RPBE. On average rev-vdW-DF2 put the 7 from the gas 0.56 eV (77%) too low, the 5 splittings on the surface 0.29 eV (31%) too low and the 3 recombinations 0.28 eV (22%) too high. In rev-vdW-DF2, 29 differences between them of over 0.2 eV (0.87 on average) were 58% off, and 86% had the right sign. So rev-vdW-DF2 missed our pass mark (0.2 eV and 25%, with differences under 50% off and 85% right in sign). RPBE met it. Trends between faces are barely tested. No measured case had a halogen, a precursor or a large ligand, or was on Mo or a silicide.", "In all 26 whole reactions that were checked against tabulated enthalpies (of metal halides, carbonyls and RuO₄), all four methods put the way from the gaseous precursor to the film too far uphill, by a mean 1.6 to 1.9 eV a molecule (47% to 57% of the mean size). Their spread doesn't show this error, and how it's shared among the steps is unknown.", "A random 162 steps were searched again on PET-MAD alone, about three times as hard and from another seed. In rev-vdW-DF2 its top was over 0.1 eV lower (about 14% of a typical barrier) in 24, and that much higher in 11. Only 10 of the lower ones were converged saddles that lead to the products, and those were at most 0.5 eV lower.", "As a test of the program alone, VASP made r²SCAN+rVV10 single points on the same structures for 1099 steps of smaller fragments without spin. Its barriers differed from our DFT code's by a mean 0.004 eV (0.6% of their mean size), and by at most 0.03."], "outcome": "The top is a saddle that was converged on DFT's forces, with a negative curvature along its mode. DFT relaxations from its two sides gave the structures before and after it. Those could stop at 0.05 eV/Å, so either may be a shelf and no true minimum.", "top_above_the_reactants_eV": {"rev-vdW-DF2": 0.75, "r²SCAN+rVV10": 0.85, "optB88-vdW": 0.77, "RPBE": 0.77, "range": "0.10 eV, 13% of their mean size (0.10 eV without RPBE)"}, "reaction_energy_eV": {"rev-vdW-DF2": 0.44, "r²SCAN+rVV10": 0.74, "optB88-vdW": 0.34, "RPBE": 0.33, "range": "0.41 eV, 89% of their mean size (0.40 eV without RPBE)", "signs": "agree"}, "rates": {"about": "By transition-state theory, at kT/h over the highest in free energy of the top and the two sides, with no tunnelling, diffusion or count of equivalent paths. Where two fragments meet, a constant is per site, and is to be multiplied by both coverages. The adsorbate's atoms vibrate harmonically on a rigid slab, with imaginary modes and those under 50 cm⁻¹ raised to that, which understates the entropy of what is loosely bound.", "°C": [200, 300, 400], "forward": {"rev-vdW-DF2_zero_point_change_to_the_top_eV": -0.04, "rev-vdW-DF2_prefactor_over_the_top_at_300_°C_per_s": "3.1e+12", "log10_rate_constant_per_s": {"rev-vdW-DF2": [4.9, 6.2, 7.2], "r²SCAN+rVV10": [3.9, 5.4, 6.5], "optB88-vdW": [4.8, 6.1, 7.1], "RPBE": [4.8, 6.2, 7.1], "range": [1.0, 0.8, 0.7], "range_without_RPBE": [1.0, 0.8, 0.7]}}, "backward": {"rev-vdW-DF2_zero_point_change_to_the_top_eV": -0.04, "rev-vdW-DF2_prefactor_over_the_top_at_300_°C_per_s": "4.3e+12", "log10_rate_constant_per_s": {"rev-vdW-DF2": [9.7, 10.3, 10.6], "r²SCAN+rVV10": [12.0, 12.1, 12.2], "optB88-vdW": [8.5, 9.2, 9.8], "RPBE": [8.4, 9.2, 9.7], "range": [3.6, 2.9, 2.5], "range_without_RPBE": [3.5, 2.9, 2.4]}}}, "in_rev-vdW-DF2": {"apart": {"RuH(PF3)*": "Ru to 4 Al and 1 Ru", "Ru(PF3)*": "Ru to 4 Al and 1 Ru", "H*": "H to 1 Al"}, "along_the_path": {"before": {"eV_against_the_top_on_the_structures_mesh": -0.69, "parting_Ru1–H6_Å": 1.64, "bonded": "Ru to 4 Al and 1 Ru"}, "top": {"eV_against_the_top_on_the_structures_mesh": 0.0, "parting_Ru1–H6_Å": 2.35, "bonded": "Ru to 4 Al and 1 Ru; H to 1 Ru"}, "after": {"eV_against_the_top_on_the_structures_mesh": -0.09, "parting_Ru1–H6_Å": 3.25, "bonded": "Ru to 4 Al and 1 Ru; H to 1 Ru"}}, "at_the_top": {"bonds_to_the_slab_Å": {"Ru1–Al(s)": [2.41, 2.41, 2.54, 2.55], "Ru1–Ru(s)": [2.88], "H6–Ru(s)": [1.76]}, "own_bonds_Å": {"Ru1–P3": 2.19, "F2–P3": 1.6, "P3–F4": 1.6, "P3–F5": 1.6}, "bader_charge_e": -2.24, "bader_charges_e": {"Ru1": -1.68, "F2": -0.8, "P3": 2.23, "F4": -0.8, "F5": -0.8, "H6": -0.38}, "work_function_eV": {"clean": 3.36, "with_it": 4.85}, "d_band_centre_of_the_bonded_atoms_when_clean_eV": -1.24, "largest_move_of_a_slab_atom_Å": 0.23, "wavenumbers_cm-1": "88i 19 28 29 114 119 176 212 230 292 339 340 490 680 766 774 796 1190", "structure_Å": "Ru1 0.00 0.00 1.45; F2 -1.23 -0.63 4.43; P3 0.02 -0.02 3.64; F4 0.10 1.35 4.45; F5 1.14 -0.79 4.48; H6 1.84 -1.23 0.66; Ru(s) -0.20 0.13 -1.42; Al(s) 0.04 -2.01 0.11; Al(s) -0.62 2.08 0.13; Al(s) 1.87 0.72 0.11; Al(s) -2.17 -0.24 0.13; Ru(s) 2.23 -1.49 -1.04"}}, "run_times": ["a search for a fragment's poses with the learned potential PET-MAD (90 atoms): 640 s on 16 vCPUs (AMD EPYC).", "a search for a step's saddles with the learned potential PET-MAD (90 atoms): 1,671 s on 16 vCPUs (AMD EPYC).", "rev-vdW-DF2 search for a saddle and its ends in our DFT code, with the learned potential PET-MAD choosing the steps (90 atoms): 751 s on 16 vCPUs (AMD EPYC).", "rev-vdW-DF2 relaxation of a slab in our DFT code (84 atoms): 28 s on 16 vCPUs (AMD EPYC).", "rev-vdW-DF2 single point on a slab in our DFT code, with a search for lower electronic states, 3 runs (84 to 90 atoms): 16 to 431 s each on 16 vCPUs (AMD EPYC).", "r²SCAN+rVV10 single point on a slab in our DFT code, with a search for lower electronic states, 2 runs (84 to 90 atoms): 105 to 159 s each on 16 vCPUs (AMD EPYC).", "optB88-vdW single point on a slab in our DFT code, with a search for lower electronic states, 2 runs (84 to 90 atoms): 30 to 53 s each on 16 vCPUs (AMD EPYC).", "RPBE single point on a slab in our DFT code, with a search for lower electronic states, 2 runs (84 to 90 atoms): 25 to 75 s each on 16 vCPUs (AMD EPYC, Intel Xeon).", "searches for saddles and their ends with a learned potential, and not DFT (90 atoms): 9 s on one shared H100.", "rev-vdW-DF2 force constants of an adsorbate by finite differences in our DFT code (90 atoms): 402 s on 16 vCPUs (AMD EPYC)."]}